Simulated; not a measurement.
{"formula": "Ti2PdAl", "space_group": "Cmmm", "property": "magnetic ground state among collinear orders", "method": {"name": "r²SCAN", "program": "dft", "known_error": "On metals with no moment on V to Ni or in an f shell in our tests, it told rightly whether a magnet has a net moment or is an antiferromagnet in 4 of 7, gave moments to 7 of 18 that have no magnetic order, and made weak magnets' moments several times too large. Its competing phases and elements may have used any of our builds. Put on one zero, their energies agreed within 0.13 meV per atom in nine of ten, but about one magnetic run in fifty ended in another state."}, "notes": ["The moments are spins alone, and a site's is that within a sphere whose radius is about 0.4 of its atom's shortest bond.", "r²SCAN can give a metal moments that are too large, or that the real one lacks, and can choose the wrong order."], "caution": "Some of these results are doubtful; see the notes after them.", "values": {"magnetic_order": "antiferromagnetic", "kind_of_order_is_decided_in_this_method": false, "net_moment_μB_per_formula_unit": 0.0, "site_moments_μB": {"Ti": [0.67, -0.67]}, "list_of_orders": [{"order": "the ground state's order (spins opposed in none of the Ti–Ti pairs at 2.77 Å, none at 2.84 Å and all at 4.03 Å)", "energy_meV_per_magnetic_atom": -1.5}, {"order": "spins opposed in none of the Ti–Ti pairs at 2.77 Å, none at 2.84 Å and half at 4.03 Å", "energy_meV_per_magnetic_atom": -0.1}, {"order": "parallel spins", "energy_meV_per_magnetic_atom": 0}, {"order": "spins opposed in half of the Ti–Ti pairs at 2.77 Å, none at 2.84 Å and none at 4.03 Å", "energy_meV_per_magnetic_atom": 0.1}, {"order": "spins opposed in all of the Ti–Ti pairs at 2.77 Å, none at 2.84 Å and none at 4.03 Å (0.5 μB on Ti)", "energy_meV_per_magnetic_atom": 31}]}, "structure": {"cell": {"a": 5.542, "b": 8.048, "c": 2.84}, "sites": [["Ti", "4e", 0.25, 0.25, 0], ["Pd", "2c", 0.5, 0, 0.5], ["Al", "2d", 0, 0, 0.5]], "relaxed_in": "r²SCAN", "starting_structure": "a calculated one from the Alexandria database"}, "ground_state": {"method": "r²SCAN", "program": "dft", "energy_above_hull_meV_per_atom": 47}, "notes_on_the_results": {"notes": ["By their coarse meshes of k-points, the list's energies can be several meV off.", "The magnetic order is undecided, since the lowest states are too close to rank with confidence. One of them has a net moment of 1.6 μB per formula unit, and the values are for another. Spins are parallel out to 3.97 Å, and opposed in all of the Ti–Ti pairs at 4.02 Å and in all at 4.89 Å. The spins form alternating (010) layers, 4.0 Å apart.", "This is the lowest state found from 12 collinear starts. The list's distances and energies, per Ti, are from rougher runs with fewer k-points, on the structure relaxed from parallel spins. With the two compared states relaxed and with the full k-points, this state lies 2.6 meV per Ti below parallel spins. The list leaves out further states, from +11.5 up."]}}